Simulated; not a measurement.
{"material": "Al0.75Sc0.25N with Ga on 16.7% of the cation sites, as a (0001) film at +2% biaxial strain", "series": ["Al0.75Sc0.25N with 8 X on cation sites, in a cell of 48 formula units, as a film at +2% strain: the element X changes", "Al0.75Sc0.25N with n Ga on cation sites, in a cell of 48 formula units, as a film at +2% strain: the number n changes", "Al0.75Sc0.25N with 8 Ga on cation sites, in a cell of 48 formula units, as a film: the strain changes"], "method": "Plane-wave PAW DFT in our DFT code, with static nuclei, in a neutral periodic cell of 48 formula units, Al28Sc12Ga8N48. Structures were searched with the learned potential PET-MAD, which also proposed the steps, and relaxed on r²SCAN+rVV10's forces at the k-point (¼, ¼, ¼). Values in r²SCAN, PBEsol and LDA are each relaxed again in that functional, on its own lattice, and HSE06's are single points on the r²SCAN+rVV10 structures. Energies, gaps and charges are taken on four k-points that include Γ, after a search for lower electronic states, which also tries spin in the main method, and in the others if the gap is narrow. A gap is between the last filled and the first empty level there, a defect's included. The smooth cutoff is centred at 570 eV, or 510 eV in HSE06. The film is a bulk cell with no surfaces, whose plane is held at this strain from the same composition's stress-free wurtzite phase (positive is tensile). Its height is free. The cations are in one fixed quasi-random arrangement. Coordinations are Hoppe's effective ones, with their weighted bond lengths. The layered structure is the wurtzite's own cell, relaxed with each column's mean buckling held at zero, so it needn't be a minimum. Two cells' levels are lined up by the mean electrostatic potential at their N atoms. There is no vibrational, surface or interface energy.", "known_errors": ["The checks against measurements give mean differences, for r²SCAN+rVV10 unless another method is named. Our marks were set beforehand. A value's is in brackets, and changes between compositions or stresses have to be within 50% of their size, with 80% going the right way.", "The lattice constant a, against AlScN and GaScN films: 0.8% off on 13 values (mark 1%); the changes are 31% off; 9 of 9 go the right way. This met our marks.", "The ratio c/a, against AlScN, AlBN, GaScN and ZnMgO films: 0.9% off on 20 values (mark 1.5%); the changes are 33% off; 12 of 12 go the right way. This met our marks.", "The HSE06 gap, against AlScN, AlBN, AlYN and ZnMgO films: 12% off on 13 values (mark 10%); the changes are 39% off; 7 of 8 go the right way. This missed our marks.", "The dopant's share past which rock salt is lower than wurtzite, against where it first appears in films: 33% off on 4 values (mark 25%). This missed our marks. It's 49% against 35 to 40% in AlScN, 37% against 58% in ZnMgO, and 19% against 30% in AlCrN.", "Other dopants weren't checked, nor the effects of vacancies or strain.", "VASP's r²SCAN+rVV10 differs by 1% on 7 energies (of 339 meV per formula unit on average).", "In undoped crystals, on 33 energies (of 350 meV per formula unit on average), the differences from the RPA are 3% for r²SCAN+rVV10, 5% for r²SCAN, 9% for PBEsol, 6% for LDA and 4% for HSE06.", "A doped cell's stress-free phases are searched twice, the second time harder. So a lower form may remain.", "Another quasi-random arrangement of the dopants changed 36 energies between phases by 5% on average, and 27 meV per formula unit at most."], "energy_over_the_wurtzite_phase_meV_per_formula_unit": {"layered hexagonal (held flat)": {"r²SCAN+rVV10": 206.4, "r²SCAN": 215.9, "PBEsol": 172.3, "LDA": 169.7, "HSE06": 208.5, "methods_agree_on_the_sign": "yes"}}, "lowest_of_these": {"r²SCAN+rVV10": "wurtzite", "r²SCAN": "wurtzite", "PBEsol": "wurtzite", "LDA": "wurtzite", "HSE06": "wurtzite"}, "changes": {"from": "Al0.75Sc0.25N with Ga on 16.7% of the cation sites, as a (0001) film at 0% biaxial strain", "the layered hexagonal (held flat) phase's energy over the wurtzite phase's, in meV per formula unit": {"r²SCAN+rVV10": -125.0, "r²SCAN": -123.1, "PBEsol": -120.8, "LDA": -125.5, "HSE06": -123.3, "methods_agree_on_the_sign": "yes"}, "the wurtzite phase's gap, in eV": {"r²SCAN+rVV10": -0.4, "r²SCAN": -0.38, "PBEsol": -0.38, "LDA": -0.42, "HSE06": -0.39, "methods_agree_on_the_sign": "yes"}, "the wurtzite phase's last filled and first empty levels, in eV": {"HSE06": [0.28, -0.11]}}, "phases": {"wurtzite": {"search": "PET-MAD relaxed 17 starts, of which 17 kept this phase, and r²SCAN+rVV10 refined 1.", "r²SCAN+rVV10": {"a_A": 3.292, "c_A": 4.948, "c_over_a": 1.503, "mean_u": 0.3979, "least_and_most_buckling_of_a_column_A": [0.28, 0.59], "volume_per_cation_site_A3": 23.22, "by_element": {"Al": {"coordination": 4.0, "bond_A": 1.916, "bader_charge_e": 2.49}, "Ga": {"coordination": 4.0, "bond_A": 1.971, "bader_charge_e": 1.64}, "Sc": {"coordination": 4.0, "bond_A": 2.095, "bader_charge_e": 1.9}, "N": {"coordination": 3.8, "bond_A": 1.955, "bader_charge_e": -2.2}}, "mean_stress_in_the_plane_GPa": 6.4}, "r²SCAN": {"a_A": 3.296, "c_A": 4.964}, "PBEsol": {"a_A": 3.297, "c_A": 4.937}, "LDA": {"a_A": 3.271, "c_A": 4.886}, "gap_eV": {"r²SCAN+rVV10": 3.53, "r²SCAN": 3.57, "PBEsol": 3.05, "LDA": 3.0, "HSE06": 4.4}}, "layered hexagonal (held flat)": {"r²SCAN+rVV10": {"a_A": 3.292, "c_A": 4.458, "c_over_a": 1.354, "mean_u": 0.5, "least_and_most_buckling_of_a_column_A": [0.0, 0.0], "volume_per_cation_site_A3": 20.92, "by_element": {"Al": {"coordination": 3.8, "bond_A": 1.896, "bader_charge_e": 2.52}, "Ga": {"coordination": 3.7, "bond_A": 1.922, "bader_charge_e": 1.71}, "Sc": {"coordination": 4.6, "bond_A": 2.069, "bader_charge_e": 1.87}, "N": {"coordination": 3.9, "bond_A": 1.936, "bader_charge_e": -2.22}}, "mean_stress_in_the_plane_GPa": -14.9}, "r²SCAN": {"a_A": 3.296, "c_A": 4.474}, "PBEsol": {"a_A": 3.297, "c_A": 4.449}, "LDA": {"a_A": 3.271, "c_A": 4.401}, "gap_eV": {"r²SCAN+rVV10": 2.2, "r²SCAN": 2.22, "PBEsol": 1.79, "LDA": 1.74, "HSE06": 3.02}, "last_filled_and_first_empty_levels'_shifts_from_the_wurtzite_phase_eV": {"HSE06": [1.08, -0.31]}}}, "r²SCAN+rVV10_structure_of_the_wurtzite_phase": {"cell_A": [[9.876, 0.0, 0.0], [0.0, 11.404, 0.0], [0.0, 0.0, 9.896]], "fractional_positions": {"Al": "0.9990 0.0040 0.0018; 0.1609 0.2509 0.0034; 0.9985 0.1626 0.2513; 0.1620 0.4117 0.2485; 0.9941 0.0013 0.5032; 0.9937 0.1671 0.7540; 0.0009 0.5002 0.0014; 0.1559 0.9200 0.2570; 0.9945 0.4979 0.5030; 0.1567 0.7537 0.5082; 0.9912 0.6652 0.7499; 0.1582 0.9203 0.7484; 0.3305 0.1724 0.2613; 0.5026 0.4075 0.2602; 0.5104 0.2481 0.5014; 0.3336 0.4963 0.0102; 0.5008 0.7496 0.0006; 0.5075 0.9211 0.2560; 0.5094 0.7512 0.5040; 0.5030 0.9133 0.7487; 0.8372 0.2460 0.0030; 0.6694 0.1608 0.2558; 0.8342 0.2496 0.5023; 0.6759 0.1651 0.7498; 0.8394 0.7502 0.0016; 0.8377 0.9206 0.2517; 0.6769 0.5007 0.5024; 0.8411 0.9163 0.7522", "Ga": "0.1527 0.2529 0.5015; 0.1583 0.4167 0.7556; 0.0030 0.6705 0.2541; 0.6740 0.9989 0.5063; 0.8379 0.4149 0.7550; 0.6656 0.5008 0.0017; 0.8336 0.7508 0.5017; 0.6760 0.6715 0.7562", "Sc": "0.1566 0.7514 0.9874; 0.3291 0.0008 0.0026; 0.5019 0.2527 0.9980; 0.3325 0.9939 0.4833; 0.3281 0.1655 0.7335; 0.5053 0.4183 0.7370; 0.3311 0.6732 0.2426; 0.3275 0.4970 0.4827; 0.3334 0.6683 0.7399; 0.6728 0.9957 0.9890; 0.8360 0.4120 0.2408; 0.6692 0.6704 0.2397", "N": "0.9999 0.0031 0.1948; 0.1625 0.2471 0.1981; 0.9923 0.1621 0.4432; 0.1450 0.4134 0.4380; 0.9970 0.0052 0.6949; 0.1453 0.2537 0.6972; 0.9986 0.1680 0.9471; 0.1656 0.4171 0.9554; 0.0134 0.5065 0.1907; 0.1585 0.7640 0.1967; 0.0018 0.6623 0.4523; 0.1453 0.9117 0.4479; 0.9978 0.5039 0.6952; 0.1480 0.7563 0.7049; 0.9832 0.6554 0.9398; 0.1535 0.9273 0.9389; 0.3310 0.0034 0.2261; 0.5013 0.2440 0.2119; 0.3344 0.1807 0.4574; 0.5177 0.4112 0.4558; 0.3322 0.9834 0.6984; 0.5165 0.2402 0.6944; 0.3206 0.1745 0.9456; 0.4960 0.4276 0.9473; 0.3343 0.4838 0.2112; 0.4996 0.7672 0.1907; 0.3315 0.6843 0.4629; 0.5171 0.9094 0.4464; 0.3206 0.4937 0.6900; 0.5154 0.7545 0.6945; 0.3413 0.6589 0.9623; 0.4973 0.9051 0.9388; 0.6695 0.9999 0.2021; 0.8332 0.2336 0.1943; 0.6718 0.1662 0.4483; 0.8346 0.4142 0.4523; 0.6726 0.9981 0.7093; 0.8348 0.2473 0.6945; 0.6808 0.1721 0.9396; 0.8384 0.4121 0.9588; 0.6532 0.4918 0.1983; 0.8463 0.7612 0.1925; 0.6665 0.6631 0.4500; 0.8377 0.9179 0.4445; 0.6834 0.5087 0.6949; 0.8383 0.7557 0.6985; 0.6703 0.6720 0.9593; 0.8512 0.9090 0.9428"}}, "run_times": ["one phase's search with PET-MAD, and its r²SCAN+rVV10 relaxations in our DFT code, 2 runs (96 atoms): 133 to 204 s each on 8 vCPUs (AMD EPYC).", "one phase's r²SCAN+rVV10 relaxations in our DFT code as a clamped film, with starts and steps from PET-MAD (96 atoms): 151 s on 8 vCPUs (Intel Xeon).", "one route's r²SCAN+rVV10 relaxations and elastic bands in our DFT code, with starts and steps from PET-MAD (96 atoms): 1,387 s on 8 vCPUs (Intel Xeon).", "r²SCAN+rVV10 single points in our DFT code, with a search for lower electronic states and Bader charges (96 atoms): 1,379 s on 8 vCPUs (Intel Xeon).", "the phases, bands and saddle relaxed again in r²SCAN, in our DFT code, with steps from PET-MAD (96 atoms): 505 s on 8 vCPUs (Intel Xeon).", "r²SCAN single points in our DFT code, with a search for lower electronic states (96 atoms): 336 s on 8 vCPUs (AMD EPYC).", "the phases, bands and saddle relaxed again in PBEsol, in our DFT code, with steps from PET-MAD (96 atoms): 470 s on 8 vCPUs (Intel Xeon).", "PBEsol single points in our DFT code, with a search for lower electronic states (96 atoms): 83 s on 8 vCPUs (Intel Xeon).", "the phases, bands and saddle relaxed again in LDA, in our DFT code, with steps from PET-MAD (96 atoms): 1,480 s on 8 vCPUs (Intel Xeon).", "LDA single points in our DFT code, with a search for lower electronic states (96 atoms): 63 s on 8 vCPUs (AMD EPYC).", "HSE06 single points in our DFT code, with a search for lower electronic states (96 atoms): 26 s on one H100."]}